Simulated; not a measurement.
{"formula": "Ba2YGaTe5", "space_group": "Cmc2_1", "property": "self-trapping of a carrier as a small polaron", "of": {"carrier": "hole"}, "method": {"name": "r²SCAN+rVV10 supercell at one k-point, searched from several distortions in PBEsol, with the carrier's self-interaction avoided by taking its energy from an orbital of the distorted, neutral cell and its forces from a run with a twentieth of it, and corrected for the cell's size", "program": "VASP 6.6.1, with our DFT code for the permittivities, and pydefect 0.10.1 for the correction", "known_error": "In 34 cases in oxides and halides, of which only three were free holes, it agreed with measurement on whether a carrier traps itself."}, "notes": ["Only a few of the crystal's bonds and sites were distorted, so a trap elsewhere isn't ruled out.", "The values leave out spin–orbit coupling.", "The remaining notes are on the crystal's structure and ground state.", "Without spin–orbit coupling, a narrow gap in r²SCAN+rVV10 of a compound of Sb, Te, Hg or Tl can be too wide as well as too narrow.", "With spin–orbit coupling a gap in r²SCAN+rVV10 is usually too narrow, so it needn't be nearer the real one than the gap without."], "caution": "Some of these results are doubtful; see the notes after them.", "values": {"trapping_energy_eV": 0.0}, "structure": {"cell": {"a": 4.467, "b": 20.16, "c": 14.149}, "sites": [["Ba", "4a", 0, 0.1215, 0], ["Ba", "4a", 0, 0.1268, 0.3612], ["Y", "4a", 0, 0.204, 0.6625], ["Ga", "4a", 0, 0.4405, 0.2609], ["Te", "4a", 0, 0.0439, 0.653], ["Te", "4a", 0, 0.2969, 0.0175], ["Te", "4a", 0, 0.3126, 0.3168], ["Te", "4a", 0, 0.3518, 0.6795], ["Te", "4a", 0, 0.4984, 0.9207]], "relaxed_in": "r²SCAN+rVV10", "starting_structure": "a measured one from the Crystallography Open Database"}, "ground_state": {"method": "r²SCAN+rVV10", "program": "our DFT code", "energy_above_hull_meV_per_atom": 0, "magnetic_order": "none"}, "notes_on_the_results": {"notes": ["The supercell has 54 atoms, and its images lie 12.1 Å apart. In that cell, at one mean-value k-point, away from Γ, VASP relaxed five starting distortions with PBEsol, and then with r²SCAN+rVV10 the lowest that stayed localised and the likeliest that didn't. In r²SCAN+rVV10, at that k-point, the undistorted cell's highest filled orbital is 87% on Te, counting only what lies within spheres about the atoms.", "No self-trapped hole was found. Held on a pair of Te that were 4.08 Å apart, it costs 0.40 eV more than a free hole at the valence-band top, and is on the verge of spreading out. So the trapping energy is given as 0. A large polaron, wider than the cell, isn't ruled out.", "A starting distortion around a single atom was calculated for Te, and for no other element. A lower state may have been missed, since the starting structures covered three of the five sites of Te."]}, "run_times": {"this_property": ["Our DFT code, r²SCAN single point (18 atoms, 20 k-points): 29 s on 4 vCPUs (AMD EPYC).", "Our DFT code, r²SCAN single point (18 atoms, 81 k-points): 22 s on 16 vCPUs (AMD EPYC).", "Our DFT code, r²SCAN single point with band energies, 2 runs (18 atoms, 40 k-points): 23 s (bands at 16 k-points) and 54 s (bands at 66 k-points) on 16 vCPUs (AMD EPYC).", "Our DFT code, r²SCAN DFPT Γ-point phonons, permittivity and Born charges with their ground state (18 atoms, 81 k-points, further k-points of its own for the field's response): 16 s on one H100 GPU.", "pydefect, finite-size charge corrections, 5 runs: 3 to 4 s each on 4 vCPUs, summing to 17 s."]}}